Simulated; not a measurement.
{"layers_of": "HCOO", "formula": "CHO2", "series": "Only the coverage changes.", "face": "Mo(110)", "about": "Part of a network of reactions for the thermal atomic layer deposition of Mo on itself. The slab was cut from the crystal at rev-vdW-DF2's lattice (a = 3.149 Å), and is 6.7 Å thick, with its lowest 50% of atoms held. In rev-vdW-DF2's tests of this slab with Cl, CO and an adatom, a finer k-mesh than the energies' moved an energy of adsorption by up to 0.03 eV (1.5%), a wider cell (where the site was the same) by 0.02 eV (0.8%), and more held layers by 0.02 eV (0.9%), where the percentages are of those energies' mean size. ", "method": "Plane-wave PAW DFT in our DFT code. rev-vdW-DF2 made the structures and vibrations, from starts that learned potentials proposed, and r²SCAN+rVV10, optB88-vdW and RPBE are single points on those structures. optB88-vdW is close kin to rev-vdW-DF2, so their agreement shows little. RPBE has no dispersion, so it binds large fragments too weakly, to the slab and to each other. A star marks what is adsorbed. Energies are electronic, with no zero-point energy unless they say so. PET-MAD ran with D3 dispersion. The slab is Mo64, with its lowest 32 atoms held, in a cell of 1.12 nm² by 25 Å, with a dipole correction. Its k-mesh is 2×2 shifted for structures and 3×3 for energies, which are extrapolated from a Gaussian smearing of 0.2 eV. Each energy had a search for lower electronic states. rev-vdW-DF2's also tested for a magnet, and the other methods have spin only where it found one. Each layer is the lowest that was found with every copy whole and touching the slab, and with no atom of the slab over about 1.8 Å from its site. It has to repeat with the cell, so an order that doesn't fit is missed. Copies may not come within bonding distance, of about 1.25 single bonds, except by metal, Si or B atoms, or as bare P. Nothing here tests a layer against breaking up, or against a compound of the film.", "known_errors": ["Against 9 binding energies of H, O and small molecules on Ru, Rh and Ir, derived from measurements, the mean absolute error was 0.33 eV (29% of the mean size) in rev-vdW-DF2, 0.49 (43%) in r²SCAN+rVV10, 0.33 (29%) in optB88-vdW and 0.29 (25%) in RPBE. In rev-vdW-DF2, all of them were too strong. RPBE's error is mostly that of NH₃ and two alkanes, which it binds too weakly or not at all. In rev-vdW-DF2, 7 differences between them of over 0.2 eV (0.61 on average) were 25% off, and 100% had the right sign. So rev-vdW-DF2 missed our pass mark (0.2 eV and 25%, with differences under 50% off and 85% right in sign). Trends between faces are barely tested. No measured case had a halogen, a precursor or a large ligand, or was on Mo or a compound.", "Against the 7 densest layers seen in vacuum on Ru and Rh, the mean absolute error was 0.10 of a layer (17% of the mean size) in rev-vdW-DF2, 0.14 (23%) in r²SCAN+rVV10, 0.10 (17%) in optB88-vdW and 0.08 (14%) in RPBE. Ours end where one more molecule binds by under 30 kT, partly at assumed temperatures, and Cl's and Br's were 56% and 31% too dense in rev-vdW-DF2, though slow sticking may limit the measured ones. Against 2 measured falls of binding with coverage on Ru, the mean absolute error was 0.18 eV (41% of the mean size) in rev-vdW-DF2, 0.15 (34%) in r²SCAN+rVV10, 0.18 (40%) in optB88-vdW and 0.07 (16%) in RPBE. So rev-vdW-DF2 met our pass mark (20% in the layers, and 0.2 eV and 50% in the falls). No measured case was of a large ligand, or on Mo or a compound.", "For 42 random fragments and faces, a search twice as long from another seed differed by 0.010 eV a copy on average over 216 counts (4% of their mean change with coverage), and 0.24 at worst, where no atom of the slab had moved by over 0.8 Å. Where one had, it was 0.037 eV a copy on average over 69 counts (11% of their mean change with coverage), and 0.23 at worst.", "In 54 random cases with no spin in the narrower cells, VASP's r²SCAN+rVV10 gave the changes in a copy's mean energy with coverage within 0.011 eV of this program's on average (2.4% of their mean size), and 0.05 eV at worst."], "search": "At each count the learned potential PET-MAD began 64 to 128 relaxations, of ordered and random arrangements and of changes to the lowest. Another learned potential also ranked the lowest, with short anneals. DFT relaxed up to 5 of each count, and a lower one may exist.", "reaction": "2 H2O(g) + CH4(g) → HCOO* + 3.5 H2(g)", "how_to_read": "A further copy's energy is the mean for those added since the row before. Structures have z from the clean slab's highest atom, and leave out H. Distances between copies leave out H. Only the last listed copy vibrates, with everything else still, and it needn't be a typical one.", "clean_face_in_rev-vdW-DF2": {"sides_Å": [[10.91, 0.0], [-3.64, 10.28]], "repeats_of_its_smallest_cell": 16, "work_function_eV": 4.84, "highest_atoms_Å": "Mo 0.00 0.00 -2.14; Mo -0.91 2.57 -2.14; Mo -1.82 5.14 -2.14; Mo -2.73 7.71 -2.14; Mo 2.73 0.00 -2.14; Mo 1.82 2.57 -2.14; Mo 0.91 5.14 -2.14; Mo 0.00 7.71 -2.14; Mo 5.45 0.00 -2.14; Mo 4.54 2.57 -2.14; Mo 3.64 5.14 -2.14; Mo 2.73 7.71 -2.14; Mo 8.18 0.00 -2.14; Mo 7.27 2.57 -2.14; Mo 6.36 5.14 -2.14; Mo 5.45 7.71 -2.14; Mo 0.91 1.28 0.00; Mo 0.00 3.86 0.00; Mo -0.91 6.43 0.00; Mo -1.82 9.00 0.00; Mo 3.64 1.29 0.00; Mo 2.73 3.86 0.00; Mo 1.82 6.43 0.00; Mo 0.91 9.00 0.00; Mo 6.36 1.29 0.00; Mo 5.45 3.86 0.00; Mo 4.54 6.43 0.00; Mo 3.64 9.00 0.00; Mo 9.09 1.29 0.00; Mo 8.18 3.86 0.00; Mo 7.27 6.43 0.00; Mo 6.36 9.00 0.00"}, "layers": [{"copies": 1, "per_nm²": 0.9, "each_further_copy_eV": {"rev-vdW-DF2": -0.16, "r²SCAN+rVV10": -0.1, "optB88-vdW": -0.26, "RPBE": 0.98, "range": "1.24 eV, 331% of their mean size (0.16 eV without RPBE)", "signs": "differ, but only by RPBE's"}, "in_rev-vdW-DF2": {"copies_by_their_bonds": {"C to 2 Mo; O to 2 Mo (×2)": 1}, "bonds_to_the_slab_Å": {"C–Mo": "2.26 to 2.62", "O–Mo": "2.15 to 2.18"}, "mean_bader_charge_e": -1.27, "work_function_eV": 4.68, "largest_move_of_a_slab_atom_Å": 0.14, "the_last_copy's_wavenumbers_cm-1": "135 223 253 336 381 469 594 801 1048 1082 1280 3019", "structure_Å": "O 2.11 5.20 1.69; C 0.96 4.48 1.91; O -0.23 5.10 1.67"}}, {"copies": 3, "per_nm²": 2.7, "each_further_copy_eV": {"rev-vdW-DF2": -0.21, "r²SCAN+rVV10": -0.18, "optB88-vdW": -0.3, "RPBE": 0.94, "range": "1.24 eV, 304% of their mean size (0.12 eV without RPBE)", "signs": "differ, but only by RPBE's"}, "mean_of_all_copies_eV": {"rev-vdW-DF2": -0.19, "r²SCAN+rVV10": -0.15, "optB88-vdW": -0.29, "RPBE": 0.95}, "in_rev-vdW-DF2": {"copies_by_their_bonds": {"C to 2 Mo; O to 2 Mo (×2)": 3}, "bonds_to_the_slab_Å": {"C–Mo": "2.23 to 2.65", "O–Mo": "2.14 to 2.20"}, "to_the_nearest_other_copy_Å": "3.06 to 4.15", "mean_bader_charge_e": -1.28, "work_function_eV": 4.44, "largest_move_of_a_slab_atom_Å": 0.16, "the_last_copy's_wavenumbers_cm-1": "135 224 256 354 383 469 593 813 1033 1072 1272 3003", "structure_Å": "O -0.58 9.11 1.71; C -0.25 10.43 1.92; O -1.21 11.37 1.70; O 6.74 3.99 1.73; C 7.00 5.32 1.92; O 5.99 6.20 1.67; O 4.15 11.39 1.69; C 3.89 10.05 1.91; O 4.91 9.17 1.67"}}, {"copies": 4, "per_nm²": 3.6, "each_further_copy_eV": {"rev-vdW-DF2": -0.22, "r²SCAN+rVV10": -0.21, "optB88-vdW": -0.3, "RPBE": 0.89, "range": "1.19 eV, 294% of their mean size (0.09 eV without RPBE)", "signs": "differ, but only by RPBE's"}, "mean_of_all_copies_eV": {"rev-vdW-DF2": -0.2, "r²SCAN+rVV10": -0.17, "optB88-vdW": -0.29, "RPBE": 0.94}, "in_rev-vdW-DF2": {"copies_by_their_bonds": {"C to 2 Mo; O to 2 Mo (×2)": 4}, "bonds_to_the_slab_Å": {"C–Mo": "2.29 to 2.50", "O–Mo": "2.12 to 2.21"}, "to_the_nearest_other_copy_Å": "3.11", "mean_bader_charge_e": -1.28, "work_function_eV": 4.33, "largest_move_of_a_slab_atom_Å": 0.13, "the_last_copy's_wavenumbers_cm-1": "142 213 244 349 387 479 588 824 1044 1062 1281 3007", "structure_Å": "O 1.23 3.86 1.71; C 1.57 5.18 1.92; O 0.60 6.13 1.69; O -0.59 9.01 1.71; C -0.25 10.32 1.92; O -1.22 11.27 1.69; O 4.87 9.00 1.71; C 5.20 10.32 1.92; O 4.23 11.27 1.69; O 6.69 3.87 1.71; C 7.02 5.18 1.92; O 6.05 6.13 1.69"}}, {"copies": 6, "per_nm²": 5.3, "each_further_copy_eV": {"rev-vdW-DF2": 0.3, "r²SCAN+rVV10": 0.38, "optB88-vdW": 0.12, "RPBE": 1.41, "range": "1.29 eV, 233% of their mean size (0.26 eV without RPBE)", "signs": "agree"}, "mean_of_all_copies_eV": {"rev-vdW-DF2": -0.03, "r²SCAN+rVV10": 0.01, "optB88-vdW": -0.15, "RPBE": 1.09}, "in_rev-vdW-DF2": {"copies_by_their_bonds": {"C to 2 Mo; O to 2 Mo (×2)": 4, "O to 1 Mo (×2)": 2}, "bonds_to_the_slab_Å": {"C–Mo": "2.24 to 2.57", "O–Mo": "2.11 to 2.22"}, "to_the_nearest_other_copy_Å": "2.67 to 2.82", "mean_bader_charge_e": -1.04, "work_function_eV": 4.03, "largest_move_of_a_slab_atom_Å": 0.2, "the_last_copy_is_bonded": "O to 1 Mo (×2)", "the_last_copy's_wavenumbers_cm-1": "91 140 184 305 325 343 726 944 1303 1321 1483 2970", "structure_Å": "O 6.99 0.02 1.79; C 8.16 0.71 1.95; O 9.33 0.05 1.68; O 5.17 5.16 1.79; C 6.35 5.85 1.95; O 7.51 5.19 1.68; O -0.82 6.25 2.11; C -0.56 5.18 2.72; O -0.24 4.08 2.15; O 3.94 7.69 1.79; C 2.76 7.00 1.95; O 1.60 7.66 1.67; O 5.75 2.55 1.79; C 4.58 1.86 1.95; O 3.42 2.52 1.68; O 1.57 -1.06 2.15; C 1.25 0.03 2.72; O 1.00 1.11 2.11"}}, {"copies": 8, "per_nm²": 7.1, "each_further_copy_eV": {"rev-vdW-DF2": -0.42, "r²SCAN+rVV10": -0.27, "optB88-vdW": -0.77, "RPBE": 0.5, "range": "1.27 eV, 259% of their mean size (0.50 eV without RPBE)", "signs": "differ, but only by RPBE's"}, "mean_of_all_copies_eV": {"rev-vdW-DF2": -0.13, "r²SCAN+rVV10": -0.06, "optB88-vdW": -0.31, "RPBE": 0.95}, "in_rev-vdW-DF2": {"copies_by_their_bonds": {"O to 1 Mo (×2)": 8}, "bonds_to_the_slab_Å": {"O–Mo": "2.10"}, "to_the_nearest_other_copy_Å": "2.86", "mean_bader_charge_e": -0.66, "work_function_eV": 3.35, "largest_move_of_a_slab_atom_Å": 0.04, "the_last_copy's_wavenumbers_cm-1": "140 178 214 322 333 356 733 933 1311 1322 1493 2964", "structure_Å": "O 3.39 9.04 2.13; C 2.27 9.00 2.72; O 1.15 8.96 2.13; O 4.79 6.39 2.13; C 5.91 6.43 2.72; O 7.03 6.46 2.13; O 9.20 1.07 2.13; C 9.54 0.00 2.72; O 9.88 -1.07 2.13; O 1.15 1.25 2.13; C 2.27 1.29 2.72; O 3.39 1.32 2.13; O -1.70 8.78 2.13; C -1.36 7.71 2.72; O -1.02 6.64 2.13; O -0.24 3.89 2.13; C -1.36 3.86 2.72; O -2.48 3.82 2.13; O 2.61 4.07 2.13; C 2.27 5.14 2.72; O 1.93 6.21 2.13; O 5.57 3.64 2.13; C 5.91 2.57 2.72; O 6.25 1.50 2.13"}}, {"copies": 9, "per_nm²": 8.0, "each_further_copy_eV": {"rev-vdW-DF2": 2.77, "r²SCAN+rVV10": 2.82, "optB88-vdW": 2.58, "RPBE": 4.08, "range": "1.50 eV, 49% of their mean size (0.24 eV without RPBE)", "signs": "agree"}, "mean_of_all_copies_eV": {"rev-vdW-DF2": 0.19, "r²SCAN+rVV10": 0.26, "optB88-vdW": 0.01, "RPBE": 1.29}, "in_rev-vdW-DF2": {"copies_by_their_bonds": {"O to 1 Mo (×2)": 5, "O to 1 Mo; O to 2 Mo": 2, "O to 2 Mo": 2}, "bonds_to_the_slab_Å": {"O–Mo": "2.09 to 2.30"}, "to_the_nearest_other_copy_Å": "2.52 to 2.82", "mean_bader_charge_e": -0.66, "work_function_eV": 4.12, "largest_move_of_a_slab_atom_Å": 0.1, "the_last_copy_is_bonded": "O to 2 Mo", "the_last_copy's_wavenumbers_cm-1": "87 172 218 245 311 348 737 973 1121 1354 1645 2934", "structure_Å": "O 5.58 3.64 2.12; C 5.93 2.57 2.71; O 6.26 1.50 2.12; O 3.36 9.01 2.13; C 2.24 8.99 2.72; O 1.12 9.00 2.12; O 2.65 4.13 2.13; C 2.30 5.20 2.72; O 1.96 6.26 2.11; O 5.44 11.25 2.13; C 5.76 10.18 2.72; O 6.20 9.14 2.13; O -0.64 5.06 1.81; C -1.61 4.63 2.57; O -2.51 3.87 2.14; O 4.79 6.38 2.13; C 5.91 6.39 2.72; O 7.03 6.42 2.12; O 3.51 1.28 2.12; C 2.61 0.57 2.59; O 1.60 0.12 1.89; O -1.40 7.73 1.73; C -1.60 7.81 3.06; O -1.05 7.11 3.89; O 0.42 2.54 1.76; C 0.36 2.44 3.09; O 0.14 3.35 3.87"}}, {"copies": 10, "per_nm²": 8.9, "each_further_copy_eV": {"rev-vdW-DF2": 3.57, "r²SCAN+rVV10": 3.52, "optB88-vdW": 3.54, "RPBE": 5.23, "range": "1.71 eV, 43% of their mean size (0.05 eV without RPBE)", "signs": "agree"}, "mean_of_all_copies_eV": {"rev-vdW-DF2": 0.53, "r²SCAN+rVV10": 0.59, "optB88-vdW": 0.37, "RPBE": 1.69}, "in_rev-vdW-DF2": {"copies_by_their_bonds": {"O to 2 Mo": 3, "O to 3 Mo": 2, "C to 2 Mo; O to 2 Mo (×2)": 2, "O to 1 Mo; O to 2 Mo": 2, "O to 1 Mo (×2)": 1}, "bonds_to_the_slab_Å": {"C–Mo": "2.27 to 2.56", "O–Mo": "2.11 to 2.53"}, "to_the_nearest_other_copy_Å": "2.47 to 2.69", "mean_bader_charge_e": -0.75, "work_function_eV": 5.03, "largest_move_of_a_slab_atom_Å": 0.24, "the_last_copy_is_bonded": "O to 2 Mo", "the_last_copy's_wavenumbers_cm-1": "127 167 183 245 307 354 721 974 1040 1358 1703 2898", "structure_Å": "O 6.30 -0.17 1.54; C 6.15 -0.11 2.92; O 6.66 -0.90 3.67; O 5.29 11.20 2.12; C 5.67 10.14 2.71; O 6.15 9.13 2.12; O 3.91 7.72 1.70; C 2.77 6.99 1.90; O 1.56 7.56 1.70; O 1.29 4.94 3.33; C 0.25 5.42 2.96; O -0.32 5.19 1.77; O 8.21 3.78 2.09; C 7.32 3.08 2.61; O 6.31 2.61 1.93; O 5.25 5.33 1.76; C 5.48 5.64 3.06; O 5.89 4.85 3.88; O 3.75 3.04 1.55; C 3.70 3.19 2.92; O 4.03 2.32 3.68; O -1.37 7.60 1.88; C -2.41 7.28 2.58; O -3.37 6.64 2.11; O 1.35 -0.20 1.71; C 2.48 0.54 1.92; O 3.70 -0.03 1.77; O 0.36 2.48 1.84; C 0.05 2.25 3.14; O -0.56 2.99 3.86"}}, {"copies": 12, "per_nm²": 10.7, "each_further_copy_eV": {"rev-vdW-DF2": 2.85, "r²SCAN+rVV10": 2.91, "optB88-vdW": 2.65, "RPBE": 4.37, "range": "1.72 eV, 54% of their mean size (0.26 eV without RPBE)", "signs": "agree"}, "mean_of_all_copies_eV": {"rev-vdW-DF2": 0.92, "r²SCAN+rVV10": 0.98, "optB88-vdW": 0.75, "RPBE": 2.14}, "in_rev-vdW-DF2": {"copies_by_their_bonds": {"O to 2 Mo": 7, "O to 2 Mo (×2)": 3, "O to 3 Mo": 1, "C to 2 Mo; O to 2 Mo (×2)": 1}, "bonds_to_the_slab_Å": {"C–Mo": "2.29 to 2.38", "O–Mo": "2.12 to 2.39"}, "to_the_nearest_other_copy_Å": "2.55 to 2.68", "mean_bader_charge_e": -0.7, "work_function_eV": 5.68, "largest_move_of_a_slab_atom_Å": 0.23, "the_last_copy_is_bonded": "O to 2 Mo", "the_last_copy's_wavenumbers_cm-1": "139 202 209 241 348 442 729 1015 1028 1326 1673 2984", "structure_Å": "O 6.23 2.60 1.84; C 7.37 2.53 2.42; O 8.46 2.56 1.74; O -0.22 5.12 1.78; C 0.87 5.20 2.46; O 2.02 5.12 1.91; O 1.37 7.79 1.70; C 1.54 7.83 3.04; O 0.95 8.58 3.78; O 0.59 2.60 1.72; C 0.41 2.65 3.07; O 1.13 2.05 3.84; O 3.07 10.21 1.73; C 2.93 10.27 3.09; O 3.53 9.57 3.86; O 1.74 -0.04 1.88; C 2.89 0.00 2.45; O 3.97 0.06 1.76; O -1.50 7.60 1.70; C -1.61 7.64 3.05; O -1.06 6.89 3.81; O 10.14 0.36 1.53; C 10.10 0.24 2.91; O 9.34 0.84 3.61; O 4.99 5.08 1.70; C 4.96 5.27 3.03; O 5.53 4.57 3.83; O 3.44 2.75 1.68; C 3.55 2.80 3.03; O 4.10 1.97 3.71; O 4.08 7.53 1.68; C 5.21 8.27 1.91; O 6.45 7.71 1.77; O 7.87 5.24 1.68; C 7.94 5.26 3.04; O 8.49 4.42 3.70"}}, {"copies": 13, "per_nm²": 11.6, "each_further_copy_eV": {"rev-vdW-DF2": 3.3, "r²SCAN+rVV10": 3.24, "optB88-vdW": 3.37, "RPBE": 5.14, "range": "1.90 eV, 50% of their mean size (0.13 eV without RPBE)", "signs": "agree"}, "mean_of_all_copies_eV": {"rev-vdW-DF2": 1.1, "r²SCAN+rVV10": 1.15, "optB88-vdW": 0.95, "RPBE": 2.37}, "in_rev-vdW-DF2": {"copies_by_their_bonds": {"O to 3 Mo": 5, "O to 2 Mo": 4, "C to 2 Mo; O to 2 Mo (×2)": 3, "O to 1 Mo": 1}, "bonds_to_the_slab_Å": {"C–Mo": "2.19 to 2.57", "O–Mo": "2.02 to 2.33"}, "to_the_nearest_other_copy_Å": "2.27 to 2.60", "mean_bader_charge_e": -0.74, "work_function_eV": 6.27, "largest_move_of_a_slab_atom_Å": 0.34, "the_last_copy_is_bonded": "O to 1 Mo", "the_last_copy's_wavenumbers_cm-1": "161 165 191 222 269 392 694 993 1105 1366 1633 3008", "structure_Å": "O -2.26 7.14 1.40; C -2.09 7.21 2.82; O -2.00 6.21 3.48; O 3.50 2.59 1.54; C 4.55 3.40 1.80; O 5.74 2.80 1.57; O 4.99 0.28 1.49; C 4.87 0.45 2.89; O 4.75 -0.46 3.65; O -1.25 3.88 1.78; C -0.93 4.12 3.08; O -1.41 3.53 4.02; O 3.11 6.15 1.79; C 2.75 6.02 3.10; O 3.48 6.20 4.04; O 10.53 1.26 1.68; C 10.21 -0.06 1.87; O 11.13 -0.98 1.54; O 7.10 4.82 1.55; C 6.97 4.58 2.93; O 6.05 5.02 3.56; O 0.30 6.33 1.66; C 0.69 7.63 1.89; O -0.25 8.60 1.73; O 2.17 0.54 1.59; C 2.15 0.59 2.98; O 1.44 -0.09 3.67; O 5.86 7.26 1.50; C 5.83 7.34 2.93; O 6.75 7.78 3.55; O 7.82 1.42 1.80; C 7.90 1.55 3.16; O 6.93 1.77 3.85; O 1.39 3.85 1.75; C 1.49 3.25 2.96; O 2.34 3.54 3.78; O 3.57 8.96 2.11; C 3.66 9.00 3.43; O 4.59 9.49 4.05"}}, {"copies": 14, "per_nm²": 12.5, "each_further_copy_eV": {"rev-vdW-DF2": 5.77, "r²SCAN+rVV10": 5.55, "optB88-vdW": 5.58, "RPBE": 7.85, "range": "2.30 eV, 37% of their mean size (0.22 eV without RPBE)", "signs": "agree"}, "mean_of_all_copies_eV": {"rev-vdW-DF2": 1.43, "r²SCAN+rVV10": 1.46, "optB88-vdW": 1.28, "RPBE": 2.76}, "in_rev-vdW-DF2": {"copies_by_their_bonds": {"O to 2 Mo": 8, "C to 3 Mo; O to 2 Mo; O to 3 Mo": 2, "O to 1 Mo; O to 3 Mo": 2, "O to 3 Mo": 2}, "bonds_to_the_slab_Å": {"C–Mo": "2.29 to 2.64", "O–Mo": "2.08 to 2.33"}, "to_the_nearest_other_copy_Å": "2.27 to 2.50", "mean_bader_charge_e": -0.72, "work_function_eV": 6.24, "largest_move_of_a_slab_atom_Å": 0.28, "the_last_copy_is_bonded": "O to 2 Mo", "the_last_copy's_wavenumbers_cm-1": "179 187 219 280 313 399 703 965 1057 1382 1662 2979", "structure_Å": "O 6.90 11.84 1.58; C 6.66 10.51 1.72; O 7.78 9.83 1.20; O 8.72 6.70 1.58; C 8.48 5.37 1.72; O 9.60 4.69 1.20; O 2.20 8.11 1.41; C 3.00 7.92 2.43; O 4.16 7.57 2.17; O 4.02 2.96 1.41; C 4.82 2.78 2.43; O 5.98 2.43 2.17; O 4.83 0.27 1.50; C 4.95 0.09 2.99; O 4.79 -0.96 3.51; O 3.01 5.41 1.50; C 3.13 5.23 2.99; O 2.97 4.18 3.51; O 0.45 6.36 1.73; C 0.36 6.28 3.06; O 1.32 6.35 3.80; O 2.26 1.22 1.73; C 2.17 1.14 3.06; O 3.14 1.20 3.80; O 6.52 7.72 1.79; C 6.83 7.77 3.10; O 6.42 8.63 3.86; O 8.34 2.57 1.79; C 8.65 2.63 3.10; O 8.24 3.49 3.86; O 1.05 3.63 1.82; C 0.43 3.56 3.01; O 0.82 2.98 4.00; O -0.77 8.77 1.82; C -1.38 8.70 3.01; O -1.00 8.13 4.00; O 3.71 10.33 1.85; C 4.06 10.23 3.17; O 3.70 11.00 4.03; O 5.53 5.19 1.85; C 5.87 5.09 3.17; O 5.52 5.86 4.03"}}], "denser_layers": "The search stopped once further copies bound over 3.5 eV more weakly than a lone one on PET-MAD. Beyond 13 in the cell further copies bind over 3.5 eV more weakly than a lone one in rev-vdW-DF2, so those rows are forced packings. A real layer may saturate well before that.", "unevenness": "In rev-vdW-DF2 these counts lie above patches of a thinner and a denser layer: 6 (0.72 eV a cell), 10 (0.48 eV a cell). Either the copies gather into islands, or the cell or the search missed a lower arrangement.", "lower_structures": ["In rev-vdW-DF2, with 14 in the cell, a start in which two copies came within bonding distance ended 4.80 eV a cell lower, so that layer is at best metastable."], "whether_the_methods_agree_on_further_copies": {"margin_eV": 0.05, "on_each_member's_sign": {"agree": 6, "disagree": 4}, "on_each_pair's_order": {"agree": 42, "disagree": 0, "too_close_to_tell": 3}}, "run_times": ["a search for a fragment's layers with the learned potential PET-MAD (120 atoms): 3,094 s on 16 vCPUs (AMD EPYC).", "anneals by molecular dynamics, and relaxations with a learned potential, and not DFT, 10 runs (68 to 120 atoms): 84 to 139 s each on one shared H100.", "relaxations with a learned potential, and not DFT, 10 runs (68 to 120 atoms): 2 to 3 s each on one shared H100.", "rev-vdW-DF2 relaxation of a slab in our DFT code, 40 runs (64 to 120 atoms): 29 to 1,332 s each on 16 vCPUs (AMD EPYC).", "rev-vdW-DF2 single point on a slab in our DFT code, with a search for lower electronic states, 12 runs (64 to 120 atoms): 20 to 502 s each on 16 vCPUs (AMD EPYC).", "r²SCAN+rVV10 single point on a slab in our DFT code, with a search for lower electronic states, 11 runs (64 to 120 atoms): 120 to 200 s each on 16 vCPUs (AMD EPYC).", "optB88-vdW single point on a slab in our DFT code, with a search for lower electronic states, 11 runs (64 to 120 atoms): 40 to 83 s each on 16 vCPUs (AMD EPYC, Intel Xeon).", "RPBE single point on a slab in our DFT code, with a search for lower electronic states, 11 runs (64 to 120 atoms): 35 to 67 s each on 16 vCPUs (AMD EPYC).", "rev-vdW-DF2 force constants of an adsorbate by finite differences in our DFT code, 10 runs (68 to 120 atoms): 289 to 564 s each on 16 vCPUs (AMD EPYC)."]}